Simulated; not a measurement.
{"formula": "C14H10MnN6O4", "space_group": "Cc", "property": "Bader charges", "method": {"name": "r²SCAN+rVV10, with Bader's analysis of the density", "program": "our DFT code", "known_error": "In our tests on over 100 crystals, our DFT code's and VASP's mean charges of an element differed by 0.01 e in the median, and by about 0.3 e at most, in perchlorates, where our DFT code's match a calculation with all the electrons."}, "notes": ["Sites are numbered by element in the order of the structure's list, and are given only where an element's atoms differ by 0.05 e or more.", "A Bader charge is not an oxidation state: in a salt it's usually smaller, and in an alloy it also counts how the atoms share the space.", "Our own script averages the atoms' charges, and gives any maximum of the density on a bond between two like atoms of a non-metal or metalloid to those atoms.", "The remaining notes are on the crystal's structure and ground state.", "Without a U, the gap in r²SCAN+rVV10 of a compound with moments on an open d shell can be several times too narrow.", "r²SCAN+rVV10 can choose the wrong magnetic order, or give one to a crystal that really has none."], "values": {"mean_charges_e": {"Mn": 1.56, "C": 0.36, "O": -1.27, "N": -0.55, "H": 0.17}, "charges_of_unlike_sites_e": {"C1": -0.01, "C2": -0.01, "C3": 1.73, "C4": 0.42, "C5": -0.02, "C6": 0.42, "C7": 0.02, "C8": 0.01, "C9": 0.4, "C10": -0.02, "C11": 0.41, "C12": -0.01, "C13": 0.0, "C14": 1.74, "N1": -0.75, "N2": -0.05, "N3": -0.84, "N4": -0.84, "N5": -0.05, "N6": -0.74, "H1": 0.06, "H2": 0.11, "H3": 0.55, "H4": 0.1, "H5": 0.08, "H6": 0.55, "H7": 0.06, "H8": 0.09, "H9": 0.05, "H10": 0.08}, "mean_basin_volumes_Å3": {"Mn": 10.3, "C": 10.4, "O": 16.5, "N": 13.2, "H": 5.7}}, "structure": {"cell": {"a": 14.451, "b": 12.419, "c": 9.311, "beta": 108.78}, "sites": [["Mn", "4a", -0.0004, 0.1297, -0.0024], ["C", "4a", 0, 0.4025, 0.8093], ["C", "4a", 0.0109, 0.503, 0.7539], ["C", "4a", 0.0519, 0.0188, 0.2933], ["C", "4a", 0.0824, 0.3593, 0.918], ["C", "4a", 0.1002, 0.4401, 0.3053], ["C", "4a", 0.1713, 0.4159, 0.9682], ["C", "4a", 0.1821, 0.4819, 0.4127], ["C", "4a", 0.2342, 0.1223, 0.7016], ["C", "4a", 0.2759, 0.1731, 0.6034], ["C", "4a", 0.2812, 0.1377, 0.8548], ["C", "4a", 0.3616, 0.2351, 0.657], ["C", "4a", 0.3663, 0.2013, 0.9092], ["C", "4a", 0.4082, 0.2505, 0.8124], ["C", "4a", 0.4587, 0.4609, 0.1918], ["O", "4a", 0.0837, 0.0955, 0.2334], ["O", "4a", 0.0889, 0.0133, 0.9263], ["O", "4a", 0.4243, 0.3883, 0.2553], ["O", "4a", 0.4243, 0.49, 0.0571], ["N", "4a", 0.0964, 0.2633, 0.9948], ["N", "4a", 0.1862, 0.2587, 0.0868], ["N", "4a", 0.2317, 0.349, 0.0726], ["N", "4a", 0.2532, 0.1765, 0.4496], ["N", "4a", 0.3184, 0.2342, 0.4097], ["N", "4a", 0.3842, 0.2697, 0.5324], ["H", "4a", 0.1043, 0.3608, 0.259], ["H", "4a", 0.17, 0.0724, 0.6583], ["H", "4a", 0.1938, 0.1446, 0.3658], ["H", "4a", 0.251, 0.4393, 0.4507], ["H", "4a", 0.2513, 0.1005, 0.9357], ["H", "4a", 0.3038, 0.3597, 0.1394], ["H", "4a", 0.4001, 0.2113, 0.0304], ["H", "4a", 0.4313, 0.1409, 0.2727], ["H", "4a", 0.4493, 0.0399, 0.6689], ["H", "4a", 0.4745, 0.2975, 0.8548]], "relaxed_in": "r²SCAN+rVV10", "starting_structure": "a measured one from the Crystallography Open Database"}, "ground_state": {"method": "r²SCAN+rVV10", "program": "our DFT code", "energy_above_hull_meV_per_atom": 244, "magnetic_order": "antiferromagnetic"}, "notes_on_the_results": {"notes": ["The basins leave out 9% of the cell, where the density is under 0.001 electrons per bohr³."]}, "run_times": {"this_property": ["Our DFT code, r²SCAN+rVV10 single point with Bader charges (70 atoms, 48 k-points, spin-polarised): 3.9 min on 16 vCPUs (AMD EPYC)."]}}